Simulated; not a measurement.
{"formula": "Hg2PaCl5", "space_group": "I4/mmm", "property": "orbital make-up of the electronic states", "method": {"name": "r²SCAN+rVV10, with Löwdin's projections of the states", "program": "our DFT code", "known_error": "In our tests on 61 crystals, our DFT code and VASP agreed within 0.05 eV on a centre and 1 point on a share nine times in ten, but another choice of orbitals often changes a share by 10 to 60% of itself, and typically moves a centre by 0.1 eV, or by 0.3 for an early metal's d and 0.7 for a metal's p."}, "notes": ["Our DFT code projects the states on free atoms' orbitals, made orthogonal by Löwdin's method, and our own script averages over energy, so counts and shares are approximate.", "A shell's centre is the mean energy of the middle 80% of its filled states, over all its element's atoms, and its marks are the means around their 10% and 90% points. Its count includes its share of the bonds, so a formally empty shell has one too.", "Energies are from the Fermi level, and states are counted down to −12 eV, or −17 for Hg 5d, Pa 6d and Cl 3p. A shell may have gaps between its marks, so its centre is a mean and needn't be a level. Weight in a distant band can pull a mark far out, and the centre too.", "In reality the 5f states of Pa are much changed by spin–orbit coupling and by correlation, which are left out, so their figures are only a rough guide.", "Densities of states are of both spins, and are converged to about 5%, except beside narrow peaks and in dips. Those at the Fermi level are averaged over about 0.1 eV, so beside a steep edge they take in its tail.", "The rest of the states lies in shells that aren't named, such as most elements' outer s, or in no orbital, as between the atoms. Most metals' empty p shells aren't projected on, so their neighbours' counts and shares take in part of that weight.", "The d shell of Pa is wide enough to take in part of the neighbours' states, so its weight in the filled states and at the Fermi level can be too high.", "These states are calculated without spin–orbit coupling, which would split Hg 5d.", "The remaining notes are on the crystal's structure and ground state.", "Few compounds of Pa have been made, so a missing competing phase is likelier than usual.", "A partly filled 5f shell has several states in r²SCAN, and a calculation can end in one that is up to 0.1 eV per atom above the lowest, with another gap and another ranking of the magnetic orders.", "r²SCAN+rVV10 can give a metal moments that are too large, or that the real one lacks, and can choose the wrong order."], "caution": "The crystal's structure or ground state is in some doubt; see the notes after the results.", "structure": {"cell": {"a": 9.589, "c": 5.495}, "sites": [["Hg", "4d", 0, 0.5, 0.25], ["Pa", "2a", 0, 0, 0], ["Cl", "2b", 0, 0, 0.5], ["Cl", "8h", 0.1872, 0.1872, 0]], "relaxed_in": "r²SCAN+rVV10", "starting_structure": "a calculated one from the Alexandria database"}, "values": {"filled_shells": {"Hg 5d": {"electrons_per_atom": 10.0, "centre_eV": -6.5, "lower_mark_eV": -7.5, "upper_mark_eV": -5.8}, "Pa 6d": {"electrons_per_atom": 2.3, "centre_eV": null, "lower_mark_eV": null, "upper_mark_eV": -3.6}, "Pa 5f": {"electrons_per_atom": 1.7, "centre_eV": -2.48, "lower_mark_eV": -4.4, "upper_mark_eV": 0.0}, "Cl 3p": {"electrons_per_atom": 5.3, "centre_eV": -3.95, "lower_mark_eV": -5.3, "upper_mark_eV": -2.9}}, "states_at_the_fermi_level_per_eV_per_atom": 0.65, "mean_states_per_eV_per_atom_in_ranges_from_the_fermi_level": {"−1.5 to 0 eV": 0.095, "−0.3 to 0 eV": 0.28, "0 to 0.3 eV": 0.21, "0 to 1.5 eV": 0.94}, "shares_at_the_fermi_level_percent": {"Pa 5f": 94, "the rest": 6}, "states_at_the_fermi_level_per_eV_per_atom_of_its_element": {"Hg 5d": 0.004, "Pa 6d": 0.002, "Pa 5f": 4.85, "Cl 3p": 0.001}}, "ground_state": {"method": "r²SCAN+rVV10", "program": "our DFT code", "energy_above_hull_meV_per_atom": 67, "magnetic_order": "ferromagnetic", "kind_of_order_is_decided_in_this_method": false}, "notes_on_the_results": {"notes": ["Part of Pa 6d lies far down, among the s bands, which pull its lower mark down to −16.3 eV, and can pull its centre too, which comes out at −6.91 eV, so neither is given as a value.", "Within 1.5 eV of the Fermi level the density of states, per eV and atom and averaged over about 0.1 eV, is highest (2.68) at +1.25 eV. Within 1.5 eV of the Fermi level it is lowest (0.046) at −0.60 eV.", "The remaining notes are on the crystal's structure and ground state.", "The ground state's moments on protactinium are the spins alone, without the orbital moments that spin–orbit coupling brings. The real moments on protactinium, and their order, may be quite different, or they may vanish.", "The magnetic order is undecided, since the lowest states are too close to rank with confidence.", "r²SCAN puts the filled 5f levels of protactinium too high and the empty ones too low, which can close a gap, and then makes its magnetic order unreliable. Such salts are usually insulators, so the real crystal may well have a gap."]}, "run_times": {"this_property": ["Our DFT code, r²SCAN+rVV10 single point with density of states, 2 runs (8 atoms, 14×14×14 k-mesh for the density of states, spin-polarised): 71 s (8×8×8 k-mesh) and 2.0 min (11×11×11 k-mesh) on 16 vCPUs (Intel Xeon)."]}}